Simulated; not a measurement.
{"formula": "SrCo2In9", "space_group": "P6/mmm", "property": "orbital make-up of the electronic states", "method": {"name": "r²SCAN, with Löwdin's projections of the states", "program": "our DFT code", "known_error": "In our tests on 61 crystals, our DFT code and VASP agreed within 0.05 eV on a centre and 1 point on a share nine times in ten, but another choice of orbitals often changes a share by 10 to 60% of itself, and typically moves a centre by 0.1 eV, or by 0.3 for an early metal's d and 0.7 for a metal's p."}, "notes": ["Our DFT code projects the states on free atoms' orbitals, made orthogonal by Löwdin's method, and our own script averages over energy, so counts and shares are approximate.", "A shell's centre is the mean energy of the middle 80% of its filled states, over all its element's atoms, and its marks are the means around their 10% and 90% points. Its count includes its share of the bonds, so a formally empty shell has one too.", "Energies are from the Fermi level, and states are counted down to −12 eV, or −17 for In 5s and In 5p. A shell may have gaps between its marks, so its centre is a mean and needn't be a level. Weight in a distant band can pull a mark far out, and the centre too.", "Densities of states are of both spins, and are converged to about 5%, except beside narrow peaks and in dips. Those at the Fermi level are averaged over about 0.1 eV, so beside a steep edge they take in its tail.", "The rest of the states lies in shells that aren't named, such as most elements' outer s, or in no orbital, as between the atoms. Most metals' empty p shells aren't projected on, so their neighbours' counts and shares take in part of that weight.", "The empty d shell of Sr is projected on for the shares, and not for the counts.", "The d shell of Sr is wide enough to take in part of the neighbours' states, so its weight at the Fermi level can be too high.", "These states are calculated without spin–orbit coupling, which would split In 5p.", "The remaining notes are on the crystal's structure and ground state.", "r²SCAN puts the magnetic metals Cr, Fe and Co too low in energy beside many of their compounds, so one that has been made can seem unstable, most of all where that element is among its competing phases."], "structure": {"cell": {"a": 8.693, "c": 4.241}, "sites": [["Sr", "1a", 0, 0, 0], ["Co", "2c", "1/3", "2/3", 0], ["In", "3f", 0.5, 0, 0], ["In", "6m", 0.2089, 0.4178, 0.5]], "relaxed_in": "r²SCAN", "starting_structure": "a calculated one, made by putting other elements into a structure from the Materials Project or the Crystallography Open Database and relaxing it with the learned potential PET-OMat"}, "values": {"filled_shells": {"Co 3d": {"electrons_per_atom": 8.0, "centre_eV": -1.56, "lower_mark_eV": -2.7, "upper_mark_eV": -0.8}, "In 5s": {"electrons_per_atom": 1.1, "centre_eV": -5.7, "lower_mark_eV": -9.3, "upper_mark_eV": -2.3}, "In 5p": {"electrons_per_atom": 2.1, "centre_eV": -3.53, "lower_mark_eV": -8.0, "upper_mark_eV": -0.9}}, "states_at_the_fermi_level_per_eV_per_atom": 0.21, "mean_states_per_eV_per_atom_in_ranges_from_the_fermi_level": {"−1.5 to 0 eV": 0.69, "−0.3 to 0 eV": 0.21, "0 to 0.3 eV": 0.32, "0 to 1.5 eV": 0.46}, "shares_at_the_fermi_level_percent": {"In 5p": 44, "Co 3d": 33, "In 5s": 11, "Sr 4d": 7, "the rest": 6}, "states_at_the_fermi_level_per_eV_per_atom_of_its_element": {"Sr 4d": 0.18, "Co 3d": 0.42, "In 5s": 0.031, "In 5p": 0.12}}, "ground_state": {"method": "r²SCAN", "program": "our DFT code", "energy_above_hull_meV_per_atom": 20, "magnetic_order": "none"}, "notes_on_the_results": {"notes": ["Within 1.5 eV of the Fermi level the density of states, per eV and atom and averaged over about 0.1 eV, is highest (1.22) at −1.00 eV. It stays above half of that from −2.33 to −0.68 eV, which reaches beyond those 1.5 eV. Within 1.5 eV of the Fermi level it is lowest (0.20) at −0.05 eV."]}, "run_times": {"this_property": ["Our DFT code, r²SCAN single point with density of states, 2 runs (12 atoms, 225 k-points, 1,296-point k-mesh for the density of states): 30 to 39 s each on 16 vCPUs (Intel Xeon).", "Of these, the runs added for the analysis of the shells (methods run: r²SCAN) used 8.0 vCPU-minutes.", "Of these, the runs added for the analysis of the Fermi level (methods run: r²SCAN) used 10 vCPU-minutes.", "A calculation may also rest on runs that weren't added for it."]}}